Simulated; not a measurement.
{"formula": "BaFeI4", "space_group": "I4_122", "property": "orbital make-up of the electronic states", "method": {"name": "r²SCAN+U+rVV10 (U = 2.5 eV on Fe), with Löwdin's projections of the states", "program": "our DFT code", "known_error": "In our tests on eleven compounds of Cr to Ni, VASP's U, which acts on other orbitals than our DFT code's, gave the d states 1 to 9 points more of the valence edge, in one made the lowest empty state another band's, and moved the d states' centre up by up to 0.4 eV and the anion's p down by up to 0.6 in the five where those were compared, while another choice of orbitals often changes a share by 10 to 60% of itself."}, "notes": ["Our DFT code projects the states on free atoms' orbitals, made orthogonal by Löwdin's method, and our own script averages over energy, so counts and shares are approximate.", "A shell's centre is the mean energy of the middle 80% of its filled states, over all its element's atoms, and its marks are the means around their 10% and 90% points. Its count includes its share of the bonds, so a formally empty shell has one too.", "Energies are from the valence-band top, and states are counted down to −12 eV, or −17 for Ba 5p and I 5p. A shell may have gaps between its marks, so its centre is a mean and needn't be a level. Weight in a distant band can pull a mark far out, and the centre too.", "The U lowers the filled states of the shell that it acts on and raises the empty ones, so these figures depend on its size.", "The shares of the highest filled and the lowest empty state are means over any states that are degenerate with them. Those within 0.3 eV can differ, since a flatter band nearby can outweigh that state.", "The rest of the states lies in shells that aren't named, such as most elements' outer s, or in no orbital, as between the atoms. Most metals' empty p shells aren't projected on, so their neighbours' counts and shares take in part of that weight.", "The empty d shell of Ba is projected on for the shares, and not for the counts.", "The d shell of Ba is wide enough to take in part of the neighbours' states, so its weight in the filled states can be too high.", "These states are calculated without spin–orbit coupling, which would split Ba 5p and I 5p.", "The remaining notes are on the crystal's structure and ground state.", "In our tests on five chlorides and bromides, the gap in r²SCAN with a U was up to 1.5 eV too narrow.", "r²SCAN+U+rVV10 can choose the wrong magnetic order, or give one to a crystal that really has none.", "With a U, an order of the d orbitals can distort a crystal far more than it really does."], "caution": "The crystal's structure or ground state is in some doubt; see the notes after the results.", "values": {"filled_shells": {"Ba 5p": {"electrons_per_atom": 6.0, "centre_eV": -12.45, "lower_mark_eV": -12.7, "upper_mark_eV": -11.4}, "Fe 3d": {"electrons_per_atom": 6.3, "centre_eV": -3.83, "lower_mark_eV": -5.0, "upper_mark_eV": -0.6}, "I 5p": {"electrons_per_atom": 5.6, "centre_eV": -1.33, "lower_mark_eV": -2.8, "upper_mark_eV": -0.4}}, "shares_within_0.3_eV_of_the_valence_band_top_percent": {"I 5p": 50, "Fe 3d": 47, "Ba 5d": 2, "the rest": 2}, "shares_within_0.3_eV_of_the_conduction_band_bottom_percent": {"Fe 3d": 87, "I 5p": 7, "Ba 5d": 2, "the rest": 5}, "shares_of_the_highest_filled_state_percent": {"I 5p": 54, "Fe 3d": 44, "the rest": 1}, "shares_of_the_lowest_empty_state_percent": {"Fe 3d": 90, "I 5p": 4, "Ba 5d": 3, "the rest": 3}}, "structure": {"cell": {"a": 10.909, "c": 9.339}, "sites": [["Ba", "4a", 0, 0, 0], ["Fe", "4b", 0, 0, 0.5], ["I", "16g", 0.0045, 0.1862, 0.3194]], "relaxed_in": "r²SCAN+U+rVV10 (U = 2.5 eV on Fe)", "starting_structure": "a guess, made by putting other elements into a known structure and scaling its cell"}, "ground_state": {"method": "r²SCAN+U+rVV10", "program": "our DFT code", "energy_above_hull_meV_per_atom": 82, "magnetic_order": "antiferromagnetic"}, "notes_on_the_results": {"notes": ["The highest energy at which Ba 5p holds most of the states is −12.35 eV, and the next band begins 0.35 eV above that.", "The remaining notes are on the crystal's structure and ground state.", "The crystal's structure is within 0.1 Å of space group I4_1/amd.", "The crystal's relaxation began in space group I4_1/amd with 12 atoms in the primitive cell, and didn't keep that symmetry.", "The electrons with a U may settle in several states, and this is the lowest that a search found in this cell."]}, "run_times": {"this_property": ["Our DFT code, r²SCAN+U+rVV10 single point with density of states, 2 runs (12 atoms, 4×4×4 k-mesh, 8×8×8 k-mesh for the density of states, spin-polarised): 4.9 to 7.4 min each on 16 vCPUs (Intel Xeon).", "Of these, the runs added for the analysis of the shells (methods run: r²SCAN+U+rVV10) used 2.0 vCPU-hours.", "Of these, the runs added for the analysis of the band edges (methods run: r²SCAN+U+rVV10) used 79 vCPU-minutes.", "A calculation may also rest on runs that weren't added for it."]}}